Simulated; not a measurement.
{"formula": "Au2SiTe3", "space_group": "Imm2", "property": "band gap", "method": {"name": "HSE06, without phonons or spin–orbit coupling, but for the values that name the coupling", "program": "dft", "known_error": "In our tests HSE06 closed several narrow gaps, of up to 0.3 eV, and an optical one of 0.75 eV. A zero can also be false where the real crystal has a lower symmetry."}, "notes": ["The calculation keeps the crystal's symmetry, so it could miss a gap that needs orbitals or charges to order, or atoms to pair."], "caution": "The crystal's structure or ground state is in some doubt; see the notes after the results.", "values": {"band_gap_eV": 0.0, "band_gap_with_spin_orbit_eV": 0.0}, "structure": {"cell": {"a": 4.448, "b": 12.874, "c": 6.102}, "sites": [["Au", "4d", 0, 0.3382, 0], ["Si", "2a", 0, 0, 0.0298], ["Te", "2b", 0, 0.5, 0.2896], ["Te", "4d", 0, 0.164, 0.2557]], "relaxed_in": "r²SCAN+rVV10", "starting_structure": "a calculated one from the Open Quantum Materials Database"}, "ground_state": {"method": "r²SCAN+rVV10", "program": "dft", "energy_above_hull_meV_per_atom": 119, "band_gap_eV": 0.0, "band_gap_with_spin_orbit_eV": 0.0, "magnetic_order": "none"}, "notes_on_the_results": {"notes": ["The valence and conduction bands overlap, by at least 0.31 eV.", "When HSE06 is made self-consistent with spin–orbit coupling, any gap is still under 0.05 eV.", "The remaining notes are on the crystal's structure and ground state.", "Another structure of this formula, one built by analogy with a form of Cu₂SiTe₃, in space group Cc, lies 47 meV per atom below the crystal."]}, "run_times": {"this_property": ["HSE06 single point with band energies (6 atoms, 135 k-points, bands at 13 k-points): 3.2 min on 16 vCPUs (AMD EPYC).", "HSE06+SOC single point with band energies (6 atoms, 135 k-points, bands at 4 k-points): 5.2 min on 32 vCPUs (AMD EPYC).", "Together these used 3.6 vCPU-hours."]}}